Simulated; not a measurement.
{"material": "amorphous B₀.₅Sc₀.₅O₁.₂₉N₀.₁₄ on 4H-SiC", "family": "amorphous insulators on GaN and silicon carbide", "design": {"channel": "4H-SiC", "host": "Sc", "guest": "B", "share": 0.5, "nitrogen": 0.1}, "what": "one periodic stack of amorphous B₀.₅Sc₀.₅O₁.₂₉N₀.₁₄ and 4H-SiC(0001), with two interfaces", "formula": "Sc23B23C120H24N8O69Si120", "method": "Quenched from the melt with the learned potential PET-MAD, and partly relaxed in r²SCAN with the channel's inner planes held. The barriers use this stack's line-up, HSE06 edges for the channel, and dielectric-dependent PBE0 edges for the vibrating glass. The channel is two mirrored halves, whose backs are capped with hydrogen and face each other across a gap.", "check_against_measurements": {"summary": "Barriers for holes were compared with 18 photoemission values from three groups, mostly of simple oxides on GaN. A change of insulator within one group's values was 0.63 eV off, against 1.03 eV for predicting no change, but among the metal oxides alone it was hardly better than predicting no change. Barriers for electrons failed the same check (1.6 eV off, no better than no change), and oxynitrides, the interface's own dipole and the other properties are unchecked.", "properties": {"barrier for holes": {"bar": "missed, with an error in a change of 0.63 eV, where 0.5 was allowed and predicting no change gives 1.03", "least_change_taken_as_resolved": "0.65 eV"}}, "failed": {"barrier for electrons": "an error in a change of 1.63 eV, against a bar of 0.50 and 1.60 for predicting no change"}}, "known_limit": "Against 12 measured cases on GaN and SiC, ten of this method's conduction edges were within about 0.8 eV, as often high as low. MgO's was about 3 eV too low, and that of an oxide of Al and Ti 1.5 eV too high. So a change in the barrier for electrons between insulators was no better than predicting none.", "caveats": ["By our own rule, a cell is partly crystallised if its cations' strongest Bragg peak is over half a perfect crystal's. Glassy ones have 0.15 to 0.4 of it, and some lie between.", "The hybrid's gaps of these glasses can miss those of real films by about 2 eV either way. Silica's is 9.9 eV against a measured 8.9 (Afanas'ev and Stesmans, 2000), and MgO's barriers on GaN are 2.3 eV for holes and 0.1 for electrons, against a measured 1.2 and 2.8 (Supardan and colleagues, 2019)."], "quench_ps": 13.8, "partly_crystallised": false, "strongest_bragg_peak_of_the_cations": 0.193, "barriers_ev": {"electrons": 0.653, "holes": 2.811}, "r2scan_gap_at_one_k_point_ev": 1.778, "largest_force_left_ev_angstrom": 0.338, "structure_from_learned_potential": {"lattice_angstrom": [[9.228, 5.328, 0.0], [-9.228, 5.328, 0.0], [0.0, 0.0, 47.253]], "sites_fractional": [["Si", 0.998, 0.5048, 0.581], ["Si", 0.1687, 0.8366, 0.5827], ["Si", 0.0027, 0.0022, 0.5794], ["Si", 0.1695, 0.338, 0.5788], ["Si", 0.3258, 0.6608, 0.5801], ["Si", 0.337, 0.1676, 0.5818], ["Si", 0.5008, 0.5045, 0.5799], ["Si", 0.6654, 0.8326, 0.5762], ["Si", 0.5052, 0.0009, 0.5799], ["Si", 0.6662, 0.3299, 0.5799], ["Si", 0.8331, 0.6703, 0.58], ["Si", 0.837, 0.1699, 0.5784], ["C", 0.1646, 0.6687, 0.5672], ["C", 0.3363, 0.0017, 0.5678], ["C", 0.1699, 0.1693, 0.5676], ["C", 0.3351, 0.5016, 0.5657], ["C", 0.4948, 0.8297, 0.5664], ["C", 0.5007, 0.3352, 0.5679], ["C", 0.6672, 0.6661, 0.5655], ["C", 0.8355, 0.0012, 0.5657], ["C", 0.6679, 0.1671, 0.5657], ["C", 0.8308, 0.5008, 0.5673], ["C", 0.0017, 0.8348, 0.5671], ["C", 0.0029, 0.3393, 0.5665], ["Si", 0.1661, 0.6672, 0.5272], ["Si", 0.3336, 0.0001, 0.5275], ["Si", 0.1675, 0.167, 0.527], ["Si", 0.3337, 0.5005, 0.5263], ["Si", 0.4979, 0.8324, 0.5265], ["Si", 0.4998, 0.3334, 0.5272], ["Si", 0.6667, 0.6659, 0.526], ["Si", 0.8341, 0.0004, 0.5261], ["Si", 0.6664, 0.1668, 0.5263], ["Si", 0.833, 0.5002, 0.527], ["Si", 0.0005, 0.8333, 0.527], ["Si", 0.0007, 0.3352, 0.5267], ["C", 0.1667, 0.5, 0.5135], ["C", 0.3333, 0.8333, 0.5135], ["C", 0.1667, 1.0, 0.5135], ["C", 0.3333, 0.3333, 0.5135], ["C", 0.5, 0.6667, 0.5135], ["C", 0.5, 0.1667, 0.5135], ["C", 0.6667, 0.5, 0.5135], ["C", 0.8333, 0.8333, 0.5135], ["C", 0.6667, 1.0, 0.5135], ["C", 0.8333, 0.3333, 0.5135], ["C", 0.0, 0.6667, 0.5135], ["C", 0.0, 0.1667, 0.5135], ["Si", 0.1667, 0.5, 0.4734], ["Si", 0.3333, 0.8333, 0.4734], ["Si", 0.1667, 1.0, 0.4734], ["Si", 0.3333, 0.3333, 0.4734], ["Si", 0.5, 0.6667, 0.4734], ["Si", 0.5, 0.1667, 0.4734], ["Si", 0.6667, 0.5, 0.4734], ["Si", 0.8333, 0.8333, 0.4734], ["Si", 0.6667, 1.0, 0.4734], ["Si", 0.8333, 0.3333, 0.4734], ["Si", 0.0, 0.6667, 0.4734], ["Si", 0.0, 0.1667, 0.4734], ["C", 0.1667, 0.6667, 0.46], ["C", 0.3333, 0.0, 0.46], ["C", 0.1667, 0.1667, 0.46], ["C", 0.3333, 0.5, 0.46], ["C", 0.5, 0.8333, 0.46], ["C", 0.5, 0.3333, 0.46], ["C", 0.6667, 0.6667, 0.46], ["C", 0.8333, 0.0, 0.46], ["C", 0.6667, 0.1667, 0.46], ["C", 0.8333, 0.5, 0.46], ["C", 0.0, 0.8333, 0.46], ["C", 0.0, 0.3333, 0.46], ["Si", 0.1667, 0.6667, 0.4201], ["Si", 0.3333, 0.0, 0.4201], ["Si", 0.1667, 0.1667, 0.4201], ["Si", 0.3333, 0.5, 0.4201], ["Si", 0.5, 0.8333, 0.4201], ["Si", 0.5, 0.3333, 0.4201], ["Si", 0.6667, 0.6667, 0.4201], ["Si", 0.8333, 0.0, 0.4201], ["Si", 0.6667, 0.1667, 0.4201], ["Si", 0.8333, 0.5, 0.4201], ["Si", 0.0, 0.8333, 0.4201], ["Si", 0.0, 0.3333, 0.4201], ["C", 1.0, 0.5, 0.4069], ["C", 0.1667, 0.8333, 0.4069], ["C", 0.0, 0.0, 0.4069], ["C", 0.1667, 0.3333, 0.4069], ["C", 0.3333, 0.6667, 0.4069], ["C", 0.3333, 0.1667, 0.4069], ["C", 0.5, 0.5, 0.4069], ["C", 0.6667, 0.8333, 0.4069], ["C", 0.5, 1.0, 0.4069], ["C", 0.6667, 0.3333, 0.4069], ["C", 0.8333, 0.6667, 0.4069], ["C", 0.8333, 0.1667, 0.4069], ["Si", 1.0, 0.5, 0.3668], ["Si", 0.1667, 0.8333, 0.3668], ["Si", 0.0, 0.0, 0.3668], ["Si", 0.1667, 0.3333, 0.3668], ["Si", 0.3333, 0.6667, 0.3668], ["Si", 0.3333, 0.1667, 0.3668], ["Si", 0.5, 0.5, 0.3668], ["Si", 0.6667, 0.8333, 0.3668], ["Si", 0.5, 1.0, 0.3668], ["Si", 0.6667, 0.3333, 0.3668], ["Si", 0.8333, 0.6667, 0.3668], ["Si", 0.8333, 0.1667, 0.3668], ["C", 0.1667, 0.6667, 0.3535], ["C", 0.3333, 0.0, 0.3535], ["C", 0.1667, 0.1667, 0.3535], ["C", 0.3333, 0.5, 0.3535], ["C", 0.5, 0.8333, 0.3535], ["C", 0.5, 0.3333, 0.3535], ["C", 0.6667, 0.6667, 0.3535], ["C", 0.8333, 0.0, 0.3535], ["C", 0.6667, 0.1667, 0.3535], ["C", 0.8333, 0.5, 0.3535], ["C", 0.0, 0.8333, 0.3535], ["C", 0.0, 0.3333, 0.3535], ["H", 0.1667, 0.6667, 0.3308], ["H", 0.3333, 0.0, 0.3308], ["H", 0.1667, 0.1667, 0.3308], ["H", 0.3333, 0.5, 0.3308], ["H", 0.5, 0.8333, 0.3308], ["H", 0.5, 0.3333, 0.3308], ["H", 0.6667, 0.6667, 0.3308], ["H", 0.8333, 0.0, 0.3308], ["H", 0.6667, 0.1667, 0.3308], ["H", 0.8333, 0.5, 0.3308], ["H", 0.0, 0.8333, 0.3308], ["H", 0.0, 0.3333, 0.3308], ["Si", 0.9987, 0.4992, 0.9992], ["Si", 0.1712, 0.837, 0.0008], ["Si", 0.0017, 0.0009, 0.0006], ["Si", 0.164, 0.3329, 0.9978], ["Si", 0.3318, 0.6653, 0.9988], ["Si", 0.3326, 0.1674, 0.9998], ["Si", 0.4999, 0.496, 0.0001], ["Si", 0.6651, 0.8329, 0.0003], ["Si", 0.4939, 0.9974, 0.9989], ["Si", 0.663, 0.3338, 0.0014], ["Si", 0.8343, 0.6636, 0.9996], ["Si", 0.8284, 0.1641, 0.9978], ["C", 0.1657, 0.6661, 0.013], ["C", 0.3335, 0.0024, 0.0143], ["C", 0.166, 0.1681, 0.013], ["C", 0.3329, 0.4982, 0.012], ["C", 0.4988, 0.8323, 0.013], ["C", 0.4979, 0.3318, 0.0144], ["C", 0.6673, 0.6658, 0.0126], ["C", 0.8331, 0.0001, 0.0129], ["C", 0.6637, 0.1656, 0.0123], ["C", 0.8325, 0.499, 0.0136], ["C", 0.9999, 0.8318, 0.0129], ["C", 0.9972, 0.3312, 0.012], ["Si", 0.1667, 0.6665, 0.0529], ["Si", 0.3337, 0.0007, 0.0535], ["Si", 0.1666, 0.1673, 0.053], ["Si", 0.333, 0.4994, 0.0526], ["Si", 0.4996, 0.8331, 0.0529], ["Si", 0.4993, 0.3327, 0.0537], ["Si", 0.6668, 0.6665, 0.053], ["Si", 0.8333, 0.0005, 0.053], ["Si", 0.6661, 0.1662, 0.0527], ["Si", 0.8335, 0.5001, 0.0534], ["Si", 0.9999, 0.8329, 0.0531], ["Si", 0.9995, 0.3326, 0.0524], ["C", 0.1667, 0.5, 0.0665], ["C", 0.3333, 0.8333, 0.0665], ["C", 0.1667, 1.0, 0.0665], ["C", 0.3333, 0.3333, 0.0665], ["C", 0.5, 0.6667, 0.0665], ["C", 0.5, 0.1667, 0.0665], ["C", 0.6667, 0.5, 0.0665], ["C", 0.8333, 0.8333, 0.0665], ["C", 0.6667, 1.0, 0.0665], ["C", 0.8333, 0.3333, 0.0665], ["C", 0.0, 0.6667, 0.0665], ["C", 0.0, 0.1667, 0.0665], ["Si", 0.1667, 0.5, 0.1066], ["Si", 0.3333, 0.8333, 0.1066], ["Si", 0.1667, 1.0, 0.1066], ["Si", 0.3333, 0.3333, 0.1066], ["Si", 0.5, 0.6667, 0.1066], ["Si", 0.5, 0.1667, 0.1066], ["Si", 0.6667, 0.5, 0.1066], ["Si", 0.8333, 0.8333, 0.1066], ["Si", 0.6667, 1.0, 0.1066], ["Si", 0.8333, 0.3333, 0.1066], ["Si", 0.0, 0.6667, 0.1066], ["Si", 0.0, 0.1667, 0.1066], ["C", 0.1667, 0.6667, 0.1199], ["C", 0.3333, 0.0, 0.1199], ["C", 0.1667, 0.1667, 0.1199], ["C", 0.3333, 0.5, 0.1199], ["C", 0.5, 0.8333, 0.1199], ["C", 0.5, 0.3333, 0.1199], ["C", 0.6667, 0.6667, 0.1199], ["C", 0.8333, 0.0, 0.1199], ["C", 0.6667, 0.1667, 0.1199], ["C", 0.8333, 0.5, 0.1199], ["C", 0.0, 0.8333, 0.1199], ["C", 0.0, 0.3333, 0.1199], ["Si", 0.1667, 0.6667, 0.1599], ["Si", 0.3333, 0.0, 0.1599], ["Si", 0.1667, 0.1667, 0.1599], ["Si", 0.3333, 0.5, 0.1599], ["Si", 0.5, 0.8333, 0.1599], ["Si", 0.5, 0.3333, 0.1599], ["Si", 0.6667, 0.6667, 0.1599], ["Si", 0.8333, 0.0, 0.1599], ["Si", 0.6667, 0.1667, 0.1599], ["Si", 0.8333, 0.5, 0.1599], ["Si", 0.0, 0.8333, 0.1599], ["Si", 0.0, 0.3333, 0.1599], ["C", 1.0, 0.5, 0.1731], ["C", 0.1667, 0.8333, 0.1731], ["C", 0.0, 0.0, 0.1731], ["C", 0.1667, 0.3333, 0.1731], ["C", 0.3333, 0.6667, 0.1731], ["C", 0.3333, 0.1667, 0.1731], ["C", 0.5, 0.5, 0.1731], ["C", 0.6667, 0.8333, 0.1731], ["C", 0.5, 1.0, 0.1731], ["C", 0.6667, 0.3333, 0.1731], ["C", 0.8333, 0.6667, 0.1731], ["C", 0.8333, 0.1667, 0.1731], ["Si", 1.0, 0.5, 0.2131], ["Si", 0.1667, 0.8333, 0.2131], ["Si", 0.0, 0.0, 0.2131], ["Si", 0.1667, 0.3333, 0.2131], ["Si", 0.3333, 0.6667, 0.2131], ["Si", 0.3333, 0.1667, 0.2131], ["Si", 0.5, 0.5, 0.2131], ["Si", 0.6667, 0.8333, 0.2131], ["Si", 0.5, 1.0, 0.2131], ["Si", 0.6667, 0.3333, 0.2131], ["Si", 0.8333, 0.6667, 0.2131], ["Si", 0.8333, 0.1667, 0.2131], ["C", 0.1667, 0.6667, 0.2265], ["C", 0.3333, 0.0, 0.2265], ["C", 0.1667, 0.1667, 0.2265], ["C", 0.3333, 0.5, 0.2265], ["C", 0.5, 0.8333, 0.2265], ["C", 0.5, 0.3333, 0.2265], ["C", 0.6667, 0.6667, 0.2265], ["C", 0.8333, 0.0, 0.2265], ["C", 0.6667, 0.1667, 0.2265], ["C", 0.8333, 0.5, 0.2265], ["C", 0.0, 0.8333, 0.2265], ["C", 0.0, 0.3333, 0.2265], ["H", 0.1667, 0.6667, 0.2491], ["H", 0.3333, 0.0, 0.2491], ["H", 0.1667, 0.1667, 0.2491], ["H", 0.3333, 0.5, 0.2491], ["H", 0.5, 0.8333, 0.2491], ["H", 0.5, 0.3333, 0.2491], ["H", 0.6667, 0.6667, 0.2491], ["H", 0.8333, 0.0, 0.2491], ["H", 0.6667, 0.1667, 0.2491], ["H", 0.8333, 0.5, 0.2491], ["H", 0.0, 0.8333, 0.2491], ["H", 0.0, 0.3333, 0.2491], ["N", 0.1694, 0.843, 0.6188], ["Sc", 0.7161, 0.1555, 0.6418], ["N", 0.8519, 0.8729, 0.8639], ["O", 0.2997, 0.5133, 0.8314], ["O", 0.79, 0.5904, 0.716], ["O", 0.736, 0.9809, 0.6558], ["N", 0.72, 0.3885, 0.7732], ["O", 0.667, 0.3168, 0.615], ["O", 0.5402, 0.6624, 0.6576], ["O", 0.6031, 0.422, 0.924], ["O", 0.7044, 0.3146, 0.6678], ["O", 0.0953, 0.7348, 0.7322], ["O", 0.1806, 0.5987, 0.8664], ["B", 0.8769, 0.9098, 0.8949], ["Sc", 0.4045, 0.4869, 0.7978], ["Sc", 0.9544, 0.5122, 0.8764], ["O", 0.4743, 0.1997, 0.8631], ["Sc", 0.7416, 0.8351, 0.7445], ["B", 0.4356, 0.9048, 0.909], ["O", 0.1747, 0.467, 0.656], ["O", 0.1018, 0.2052, 0.9201], ["Sc", 0.2391, 0.647, 0.928], ["O", 0.7828, 0.9241, 0.9115], ["O", 0.534, 0.9993, 0.6142], ["B", 0.5485, 0.5565, 0.6417], ["Sc", 0.8897, 0.6061, 0.7564], ["B", 0.8063, 0.3379, 0.7594], ["O", 0.3329, 0.1747, 0.9656], ["O", 0.822, 0.6758, 0.6153], ["O", 0.9877, 0.9008, 0.9087], ["O", 0.6101, 0.484, 0.6532], ["B", 0.2077, 0.7181, 0.7335], ["B", 0.6353, 0.5354, 0.717], ["Sc", 0.5027, 0.8162, 0.6353], ["O", 0.9244, 0.4515, 0.8332], ["B", 0.2431, 0.5567, 0.8496], ["O", 0.8125, 0.2151, 0.7653], ["O", 0.3093, 0.1862, 0.6714], ["Sc", 0.8584, 0.3867, 0.6959], ["O", 0.4956, 0.5204, 0.6145], ["B", 0.3274, 0.9129, 0.9512], ["O", 0.6596, 0.8211, 0.6104], ["Sc", 0.4918, 0.2522, 0.6527], ["O", 0.0057, 0.9937, 0.9656], ["B", 0.9697, 0.5335, 0.8121], ["O", 0.8383, 0.7215, 0.8232], ["O", 0.098, 0.2368, 0.6816], ["Sc", 0.57, 0.243, 0.8997], ["B", 0.6808, 0.9316, 0.801], ["O", 0.1585, 0.331, 0.9636], ["Sc", 0.1329, 0.8443, 0.8922], ["O", 0.7947, 0.3716, 0.8993], ["B", 0.0285, 0.0523, 0.7372], ["Sc", 0.4877, 0.7122, 0.6995], ["O", 0.9263, 0.2928, 0.6654], ["Sc", 0.3003, 0.2914, 0.7055], ["O", 0.9249, 0.0791, 0.7519], ["O", 0.3121, 0.1244, 0.9009], ["O", 0.0059, 0.0012, 0.6146], ["O", 0.9875, 0.4977, 0.965], ["B", 0.2257, 0.4868, 0.6282], ["Sc", 0.8424, 0.8363, 0.9456], ["O", 0.3213, 0.4938, 0.7128], ["O", 0.557, 0.0432, 0.9061], ["Sc", 0.1733, 0.0116, 0.6432], ["B", 0.3088, 0.5517, 0.7381], ["O", 0.6752, 0.8382, 0.9651], ["B", 0.5902, 0.3554, 0.7824], ["O", 0.6783, 0.8963, 0.7101], ["O", 0.1937, 0.8584, 0.9661], ["O", 0.4477, 0.7852, 0.9082], ["O", 0.9467, 0.701, 0.8649], ["O", 0.5303, 0.3997, 0.7112], ["B", 0.8804, 0.7597, 0.8507], ["O", 0.9623, 0.5942, 0.6717], ["O", 0.1819, 0.3608, 0.6135], ["Sc", 0.8271, 0.8629, 0.6355], ["O", 0.3774, 0.7966, 0.6708], ["B", 0.7444, 0.6937, 0.801], ["N", 0.3044, 0.6358, 0.6173], ["O", 0.0164, 0.6114, 0.7902], ["N", 0.471, 0.9792, 0.963], ["O", 0.9876, 0.5202, 0.6158], ["Sc", 0.9953, 0.7762, 0.6955], ["B", 0.782, 0.9195, 0.8465], ["Sc", 0.6537, 0.9914, 0.9398], ["O", 0.8058, 0.7241, 0.774], ["O", 0.8985, 0.4319, 0.7391], ["O", 0.2429, 0.9713, 0.8605], ["O", 0.9521, 0.915, 0.7248], ["B", 0.3579, 0.9188, 0.6723], ["O", 0.6014, 0.6393, 0.8042], ["B", 0.5785, 0.4151, 0.9519], ["O", 0.4691, 0.0499, 0.6653], ["Sc", 0.1517, 0.6821, 0.6436], ["O", 0.8358, 0.661, 0.9638], ["O", 0.029, 0.633, 0.9117], ["Sc", 0.8662, 0.0452, 0.6893], ["Sc", 0.8057, 0.5006, 0.6392], ["O", 0.3223, 0.6594, 0.9649], ["O", 0.8458, 0.1767, 0.6121], ["O", 0.8038, 0.1453, 0.9636], ["B", 0.0692, 0.3279, 0.6673], ["O", 0.4689, 0.338, 0.7898], ["N", 0.7229, 0.9622, 0.8277], ["Sc", 0.8541, 0.4959, 0.9369], ["O", 0.958, 0.901, 0.6687], ["O", 0.5141, 0.4814, 0.9655], ["B", 0.3396, 0.0994, 0.8728], ["O", 0.1666, 0.1476, 0.734], ["Sc", 0.1871, 0.1001, 0.935], ["B", 0.8684, 0.1684, 0.7442], ["O", 0.6032, 0.6426, 0.7253], ["O", 0.86, 0.1968, 0.7165], ["O", 0.6576, 0.3571, 0.9663], ["N", 0.3153, 0.6929, 0.7327], ["O", 0.3421, 0.1667, 0.6167], ["O", 0.1416, 0.441, 0.9196], ["N", 0.2983, 0.8822, 0.9211], ["B", 0.1303, 0.3272, 0.9341], ["O", 0.2109, 0.8798, 0.6758], ["O", 0.3105, 0.4996, 0.764], ["O", 0.6459, 0.9011, 0.7756]]}, "structure_after_r2scan": {"lattice_angstrom": [[9.228, 5.328, 0.0], [-9.228, 5.328, 0.0], [0.0, 0.0, 47.253]], "sites_fractional": [["Si", 0.9977, 0.5027, 0.5809], ["Si", 0.169, 0.8341, 0.5823], ["Si", 0.0016, 0.9999, 0.5795], ["Si", 0.1686, 0.3356, 0.579], ["Si", 0.3254, 0.6578, 0.5803], ["Si", 0.337, 0.1666, 0.5817], ["Si", 0.5004, 0.5014, 0.5795], ["Si", 0.6656, 0.8308, 0.5767], ["Si", 0.5048, 0.9995, 0.5802], ["Si", 0.6667, 0.3281, 0.5802], ["Si", 0.8327, 0.6681, 0.5801], ["Si", 0.8366, 0.1677, 0.579], ["C", 0.1648, 0.6664, 0.5672], ["C", 0.3364, 0.0003, 0.5678], ["C", 0.1688, 0.1673, 0.5677], ["C", 0.3345, 0.499, 0.5658], ["C", 0.4953, 0.8283, 0.5669], ["C", 0.5014, 0.3336, 0.5679], ["C", 0.667, 0.6647, 0.5657], ["C", 0.835, 0.9995, 0.5661], ["C", 0.6681, 0.1652, 0.566], ["C", 0.831, 0.4994, 0.5675], ["C", 0.0013, 0.833, 0.5672], ["C", 0.002, 0.337, 0.5668], ["Si", 0.1662, 0.6667, 0.5271], ["Si", 0.3338, 0.9999, 0.5274], ["Si", 0.1672, 0.1666, 0.527], ["Si", 0.3335, 0.5001, 0.5263], ["Si", 0.4979, 0.8319, 0.5266], ["Si", 0.5, 0.333, 0.5271], ["Si", 0.6668, 0.6657, 0.5261], ["Si", 0.834, 0.0001, 0.5263], ["Si", 0.6665, 0.1664, 0.5265], ["Si", 0.8329, 0.4999, 0.527], ["Si", 0.0004, 0.8329, 0.527], ["Si", 0.0004, 0.3347, 0.5268], ["C", 0.1667, 0.5, 0.5135], ["C", 0.3333, 0.8333, 0.5135], ["C", 0.1667, 1.0, 0.5135], ["C", 0.3333, 0.3333, 0.5135], ["C", 0.5, 0.6667, 0.5135], ["C", 0.5, 0.1667, 0.5135], ["C", 0.6667, 0.5, 0.5135], ["C", 0.8333, 0.8333, 0.5135], ["C", 0.6667, 1.0, 0.5135], ["C", 0.8333, 0.3333, 0.5135], ["C", 0.0, 0.6667, 0.5135], ["C", 0.0, 0.1667, 0.5135], ["Si", 0.1667, 0.5, 0.4734], ["Si", 0.3333, 0.8333, 0.4734], ["Si", 0.1667, 1.0, 0.4734], ["Si", 0.3333, 0.3333, 0.4734], ["Si", 0.5, 0.6667, 0.4734], ["Si", 0.5, 0.1667, 0.4734], ["Si", 0.6667, 0.5, 0.4734], ["Si", 0.8333, 0.8333, 0.4734], ["Si", 0.6667, 1.0, 0.4734], ["Si", 0.8333, 0.3333, 0.4734], ["Si", 0.0, 0.6667, 0.4734], ["Si", 0.0, 0.1667, 0.4734], ["C", 0.1667, 0.6667, 0.46], ["C", 0.3333, 0.0, 0.46], ["C", 0.1667, 0.1667, 0.46], ["C", 0.3333, 0.5, 0.46], ["C", 0.5, 0.8333, 0.46], ["C", 0.5, 0.3333, 0.46], ["C", 0.6667, 0.6667, 0.46], ["C", 0.8333, 0.0, 0.46], ["C", 0.6667, 0.1667, 0.46], ["C", 0.8333, 0.5, 0.46], ["C", 0.0, 0.8333, 0.46], ["C", 0.0, 0.3333, 0.46], ["Si", 0.1667, 0.6667, 0.4201], ["Si", 0.3333, 0.0, 0.4201], ["Si", 0.1667, 0.1667, 0.4201], ["Si", 0.3333, 0.5, 0.4201], ["Si", 0.5, 0.8333, 0.4201], ["Si", 0.5, 0.3333, 0.4201], ["Si", 0.6667, 0.6667, 0.4201], ["Si", 0.8333, 0.0, 0.4201], ["Si", 0.6667, 0.1667, 0.4201], ["Si", 0.8333, 0.5, 0.4201], ["Si", 0.0, 0.8333, 0.4201], ["Si", 0.0, 0.3333, 0.4201], ["C", 1.0, 0.5, 0.4069], ["C", 0.1667, 0.8333, 0.4069], ["C", 0.0, 0.0, 0.4069], ["C", 0.1667, 0.3333, 0.4069], ["C", 0.3333, 0.6667, 0.4069], ["C", 0.3333, 0.1667, 0.4069], ["C", 0.5, 0.5, 0.4069], ["C", 0.6667, 0.8333, 0.4069], ["C", 0.5, 1.0, 0.4069], ["C", 0.6667, 0.3333, 0.4069], ["C", 0.8333, 0.6667, 0.4069], ["C", 0.8333, 0.1667, 0.4069], ["Si", 1.0, 0.5, 0.3668], ["Si", 0.1667, 0.8333, 0.3668], ["Si", 0.0, 0.0, 0.3668], ["Si", 0.1667, 0.3333, 0.3668], ["Si", 0.3333, 0.6667, 0.3668], ["Si", 0.3333, 0.1667, 0.3668], ["Si", 0.5, 0.5, 0.3668], ["Si", 0.6667, 0.8333, 0.3668], ["Si", 0.5, 1.0, 0.3668], ["Si", 0.6667, 0.3333, 0.3668], ["Si", 0.8333, 0.6667, 0.3668], ["Si", 0.8333, 0.1667, 0.3668], ["C", 0.1667, 0.6667, 0.3535], ["C", 0.3333, 0.0, 0.3535], ["C", 0.1667, 0.1667, 0.3535], ["C", 0.3333, 0.5, 0.3535], ["C", 0.5, 0.8333, 0.3535], ["C", 0.5, 0.3333, 0.3535], ["C", 0.6667, 0.6667, 0.3535], ["C", 0.8333, 0.0, 0.3535], ["C", 0.6667, 0.1667, 0.3535], ["C", 0.8333, 0.5, 0.3535], ["C", 0.0, 0.8333, 0.3535], ["C", 0.0, 0.3333, 0.3535], ["H", 0.1667, 0.6667, 0.3308], ["H", 0.3333, 0.0, 0.3308], ["H", 0.1667, 0.1667, 0.3308], ["H", 0.3333, 0.5, 0.3308], ["H", 0.5, 0.8333, 0.3308], ["H", 0.5, 0.3333, 0.3308], ["H", 0.6667, 0.6667, 0.3308], ["H", 0.8333, 0.0, 0.3308], ["H", 0.6667, 0.1667, 0.3308], ["H", 0.8333, 0.5, 0.3308], ["H", 0.0, 0.8333, 0.3308], ["H", 0.0, 0.3333, 0.3308], ["Si", 0.0005, 0.5032, 0.9994], ["Si", 0.1699, 0.8348, 0.0021], ["Si", 0.0029, 0.0027, 0.0002], ["Si", 0.1638, 0.3356, 0.9979], ["Si", 0.3333, 0.666, 0.0], ["Si", 0.331, 0.1672, 0.0005], ["Si", 0.5001, 0.4973, 0.0002], ["Si", 0.6647, 0.8344, 0.0003], ["Si", 0.4918, 0.9978, 0.9994], ["Si", 0.6636, 0.3353, 0.0011], ["Si", 0.8349, 0.6676, 0.9999], ["Si", 0.8266, 0.1638, 0.9977], ["C", 0.1667, 0.6662, 0.0138], ["C", 0.3317, 0.0024, 0.0146], ["C", 0.1655, 0.1703, 0.0128], ["C", 0.3331, 0.4982, 0.0123], ["C", 0.4993, 0.8341, 0.0133], ["C", 0.498, 0.3325, 0.0141], ["C", 0.6666, 0.6671, 0.0126], ["C", 0.8337, 0.001, 0.0127], ["C", 0.6628, 0.1667, 0.0122], ["C", 0.833, 0.501, 0.0132], ["C", 0.0005, 0.8338, 0.0131], ["C", 0.9963, 0.3327, 0.0114], ["Si", 0.1666, 0.6662, 0.0534], ["Si", 0.3335, 0.0007, 0.0537], ["Si", 0.1662, 0.1676, 0.0529], ["Si", 0.3331, 0.4991, 0.0527], ["Si", 0.4999, 0.8335, 0.0531], ["Si", 0.4993, 0.3327, 0.0536], ["Si", 0.6666, 0.6667, 0.053], ["Si", 0.8336, 0.0006, 0.0528], ["Si", 0.6658, 0.1665, 0.0527], ["Si", 0.8335, 0.5003, 0.0532], ["Si", 0.9999, 0.8332, 0.0533], ["Si", 0.9991, 0.3327, 0.0523], ["C", 0.1667, 0.5, 0.0665], ["C", 0.3333, 0.8333, 0.0665], ["C", 0.1667, 1.0, 0.0665], ["C", 0.3333, 0.3333, 0.0665], ["C", 0.5, 0.6667, 0.0665], ["C", 0.5, 0.1667, 0.0665], ["C", 0.6667, 0.5, 0.0665], ["C", 0.8333, 0.8333, 0.0665], ["C", 0.6667, 1.0, 0.0665], ["C", 0.8333, 0.3333, 0.0665], ["C", 0.0, 0.6667, 0.0665], ["C", 0.0, 0.1667, 0.0665], ["Si", 0.1667, 0.5, 0.1066], ["Si", 0.3333, 0.8333, 0.1066], ["Si", 0.1667, 1.0, 0.1066], ["Si", 0.3333, 0.3333, 0.1066], ["Si", 0.5, 0.6667, 0.1066], ["Si", 0.5, 0.1667, 0.1066], ["Si", 0.6667, 0.5, 0.1066], ["Si", 0.8333, 0.8333, 0.1066], ["Si", 0.6667, 1.0, 0.1066], ["Si", 0.8333, 0.3333, 0.1066], ["Si", 0.0, 0.6667, 0.1066], ["Si", 0.0, 0.1667, 0.1066], ["C", 0.1667, 0.6667, 0.1199], ["C", 0.3333, 0.0, 0.1199], ["C", 0.1667, 0.1667, 0.1199], ["C", 0.3333, 0.5, 0.1199], ["C", 0.5, 0.8333, 0.1199], ["C", 0.5, 0.3333, 0.1199], ["C", 0.6667, 0.6667, 0.1199], ["C", 0.8333, 0.0, 0.1199], ["C", 0.6667, 0.1667, 0.1199], ["C", 0.8333, 0.5, 0.1199], ["C", 0.0, 0.8333, 0.1199], ["C", 0.0, 0.3333, 0.1199], ["Si", 0.1667, 0.6667, 0.1599], ["Si", 0.3333, 0.0, 0.1599], ["Si", 0.1667, 0.1667, 0.1599], ["Si", 0.3333, 0.5, 0.1599], ["Si", 0.5, 0.8333, 0.1599], ["Si", 0.5, 0.3333, 0.1599], ["Si", 0.6667, 0.6667, 0.1599], ["Si", 0.8333, 0.0, 0.1599], ["Si", 0.6667, 0.1667, 0.1599], ["Si", 0.8333, 0.5, 0.1599], ["Si", 0.0, 0.8333, 0.1599], ["Si", 0.0, 0.3333, 0.1599], ["C", 1.0, 0.5, 0.1731], ["C", 0.1667, 0.8333, 0.1731], ["C", 0.0, 0.0, 0.1731], ["C", 0.1667, 0.3333, 0.1731], ["C", 0.3333, 0.6667, 0.1731], ["C", 0.3333, 0.1667, 0.1731], ["C", 0.5, 0.5, 0.1731], ["C", 0.6667, 0.8333, 0.1731], ["C", 0.5, 1.0, 0.1731], ["C", 0.6667, 0.3333, 0.1731], ["C", 0.8333, 0.6667, 0.1731], ["C", 0.8333, 0.1667, 0.1731], ["Si", 1.0, 0.5, 0.2131], ["Si", 0.1667, 0.8333, 0.2131], ["Si", 0.0, 0.0, 0.2131], ["Si", 0.1667, 0.3333, 0.2131], ["Si", 0.3333, 0.6667, 0.2131], ["Si", 0.3333, 0.1667, 0.2131], ["Si", 0.5, 0.5, 0.2131], ["Si", 0.6667, 0.8333, 0.2131], ["Si", 0.5, 1.0, 0.2131], ["Si", 0.6667, 0.3333, 0.2131], ["Si", 0.8333, 0.6667, 0.2131], ["Si", 0.8333, 0.1667, 0.2131], ["C", 0.1667, 0.6667, 0.2265], ["C", 0.3333, 0.0, 0.2265], ["C", 0.1667, 0.1667, 0.2265], ["C", 0.3333, 0.5, 0.2265], ["C", 0.5, 0.8333, 0.2265], ["C", 0.5, 0.3333, 0.2265], ["C", 0.6667, 0.6667, 0.2265], ["C", 0.8333, 0.0, 0.2265], ["C", 0.6667, 0.1667, 0.2265], ["C", 0.8333, 0.5, 0.2265], ["C", 0.0, 0.8333, 0.2265], ["C", 0.0, 0.3333, 0.2265], ["H", 0.1667, 0.6667, 0.2491], ["H", 0.3333, 0.0, 0.2491], ["H", 0.1667, 0.1667, 0.2491], ["H", 0.3333, 0.5, 0.2491], ["H", 0.5, 0.8333, 0.2491], ["H", 0.5, 0.3333, 0.2491], ["H", 0.6667, 0.6667, 0.2491], ["H", 0.8333, 0.0, 0.2491], ["H", 0.6667, 0.1667, 0.2491], ["H", 0.8333, 0.5, 0.2491], ["H", 0.0, 0.8333, 0.2491], ["H", 0.0, 0.3333, 0.2491], ["N", 0.1717, 0.8379, 0.6186], ["Sc", 0.7103, 0.1566, 0.6412], ["N", 0.8273, 0.8701, 0.8632], ["O", 0.271, 0.4075, 0.8301], ["O", 0.7536, 0.5012, 0.7186], ["O", 0.7214, 0.9733, 0.6562], ["N", 0.7315, 0.3493, 0.7747], ["O", 0.6731, 0.3157, 0.6152], ["O", 0.531, 0.6521, 0.6569], ["O", 0.6415, 0.4625, 0.9245], ["O", 0.7023, 0.3123, 0.6692], ["O", 0.093, 0.7045, 0.7319], ["O", 0.2088, 0.5488, 0.8641], ["B", 0.8561, 0.9041, 0.8939], ["Sc", 0.3944, 0.4214, 0.7968], ["Sc", 0.0035, 0.4663, 0.8866], ["O", 0.4852, 0.2252, 0.8626], ["Sc", 0.721, 0.7826, 0.7431], ["B", 0.4205, 0.9364, 0.9106], ["O", 0.1792, 0.4618, 0.6568], ["O", 0.1134, 0.2211, 0.9194], ["Sc", 0.2274, 0.667, 0.9339], ["O", 0.7708, 0.9287, 0.9112], ["O", 0.5298, 0.9963, 0.6148], ["B", 0.5463, 0.5506, 0.6411], ["Sc", 0.8842, 0.5767, 0.7581], ["B", 0.829, 0.3141, 0.7613], ["O", 0.3278, 0.1678, 0.9662], ["O", 0.8233, 0.6729, 0.6157], ["O", 0.9652, 0.8886, 0.907], ["O", 0.6135, 0.4851, 0.6534], ["B", 0.2022, 0.6837, 0.7342], ["B", 0.6138, 0.4794, 0.714], ["Sc", 0.5046, 0.8164, 0.6355], ["O", 0.9366, 0.4556, 0.8425], ["B", 0.2431, 0.48, 0.8476], ["O", 0.8359, 0.1888, 0.7654], ["O", 0.2848, 0.1656, 0.671], ["Sc", 0.8511, 0.3829, 0.6986], ["O", 0.4954, 0.5146, 0.6142], ["B", 0.3216, 0.9314, 0.9524], ["O", 0.662, 0.8194, 0.6112], ["Sc", 0.4913, 0.2585, 0.6623], ["O", 0.0086, 0.9968, 0.965], ["B", 0.9609, 0.5282, 0.8203], ["O", 0.8259, 0.745, 0.8197], ["O", 0.0769, 0.2268, 0.6826], ["Sc", 0.5915, 0.2737, 0.899], ["B", 0.6544, 0.8952, 0.8002], ["O", 0.1609, 0.3426, 0.9633], ["Sc", 0.1151, 0.8447, 0.8888], ["O", 0.8147, 0.3664, 0.9046], ["B", 0.0054, 0.9904, 0.735], ["Sc", 0.4722, 0.6784, 0.6979], ["O", 0.9264, 0.3083, 0.6652], ["Sc", 0.263, 0.2556, 0.7048], ["O", 0.896, 0.0279, 0.7414], ["O", 0.3721, 0.2098, 0.905], ["O", 0.0028, 0.9944, 0.615], ["O", 0.0009, 0.5199, 0.9649], ["B", 0.2268, 0.4827, 0.6285], ["Sc", 0.8406, 0.8451, 0.9454], ["O", 0.31, 0.4646, 0.713], ["O", 0.5508, 0.0657, 0.9073], ["Sc", 0.1784, 0.0119, 0.6402], ["B", 0.3036, 0.5198, 0.7391], ["O", 0.6715, 0.8413, 0.9651], ["B", 0.5961, 0.3094, 0.7807], ["O", 0.6594, 0.8535, 0.7094], ["O", 0.1899, 0.8449, 0.9672], ["O", 0.4222, 0.8096, 0.9112], ["O", 0.9637, 0.7378, 0.8583], ["O", 0.499, 0.3506, 0.7044], ["B", 0.8766, 0.7785, 0.8473], ["O", 0.96, 0.5958, 0.6727], ["O", 0.1805, 0.3568, 0.6138], ["Sc", 0.8268, 0.8532, 0.6359], ["O", 0.3782, 0.7929, 0.6716], ["B", 0.7185, 0.6574, 0.8014], ["N", 0.304, 0.6317, 0.6177], ["O", 0.9855, 0.5921, 0.7964], ["N", 0.4647, 0.9825, 0.9635], ["O", 0.9885, 0.5185, 0.616], ["Sc", 0.0156, 0.7794, 0.6951], ["B", 0.7445, 0.903, 0.8463], ["Sc", 0.6416, 0.9931, 0.9397], ["O", 0.7601, 0.6577, 0.7733], ["O", 0.924, 0.4161, 0.7424], ["O", 0.233, 0.0314, 0.8698], ["O", 0.9368, 0.8412, 0.7312], ["B", 0.3593, 0.9149, 0.6729], ["O", 0.5777, 0.5801, 0.8086], ["B", 0.5959, 0.4354, 0.9519], ["O", 0.4681, 0.0493, 0.6676], ["Sc", 0.1504, 0.6764, 0.643], ["O", 0.8387, 0.6721, 0.9642], ["O", 0.0395, 0.6391, 0.9087], ["Sc", 0.8407, 0.0208, 0.6895], ["Sc", 0.8058, 0.4946, 0.6394], ["O", 0.3286, 0.6594, 0.9661], ["O", 0.8439, 0.171, 0.6129], ["O", 0.7985, 0.1437, 0.9636], ["B", 0.0617, 0.3265, 0.6676], ["O", 0.4691, 0.2856, 0.7848], ["N", 0.6751, 0.9327, 0.8271], ["Sc", 0.8599, 0.5124, 0.937], ["O", 0.9398, 0.8922, 0.6724], ["O", 0.5168, 0.4852, 0.9653], ["B", 0.357, 0.1547, 0.8773], ["O", 0.1419, 0.0862, 0.7304], ["Sc", 0.2056, 0.1117, 0.9331], ["B", 0.8531, 0.1345, 0.7407], ["O", 0.596, 0.5972, 0.7202], ["O", 0.8211, 0.1685, 0.7152], ["O", 0.6623, 0.364, 0.9659], ["N", 0.3119, 0.6614, 0.7354], ["O", 0.3391, 0.1644, 0.6164], ["O", 0.1271, 0.4502, 0.9203], ["N", 0.2851, 0.9247, 0.9222], ["B", 0.1311, 0.3364, 0.9343], ["O", 0.2118, 0.8752, 0.6757], ["O", 0.3089, 0.4603, 0.7639], ["O", 0.6376, 0.855, 0.7748]]}, "definitions": "The barrier for holes is the channel's valence edge less the insulator's, and that for electrons is the insulator's conduction edge less the channel's. By our own rule, the glass's valence edge passes over one filled level for every 20 anions, which in oxides usually puts it 0.2 to 0.7 eV under the highest, and with nitrogen can put it further. Its conduction edge passes over up to as many empty levels that are spread over fewer than ten atoms.", "run_times": ["r²SCAN and HSE06 on the channel's crystal (8 atoms): 8 s on 16 vCPUs (Intel Xeon).", "melt, quench and vibrations of the glass with PET-MAD, 6 runs (121 atoms): 3,296 to 3,415 s each on 4 vCPUs (AMD EPYC).", "r²SCAN relaxation of the glass in the DFT code, 6 runs (121 atoms): 228 to 532 s each on 16 vCPUs (AMD EPYC).", "levels of the glass in the DFT code, once with HSE06 and twice with dielectric-dependent PBE0, 6 runs (121 atoms): 295 to 1,188 s each on 16 vCPUs (AMD EPYC, Intel Xeon).", "melt and quench of the insulator on the channel with PET-MAD, 10 runs (291 atoms): 1,593 to 5,458 s each on 16 vCPUs (AMD EPYC).", "r²SCAN relaxation of the stack in the DFT code, 10 runs (387 atoms): 239 to 724 s each on 16 vCPUs (AMD EPYC, Intel Xeon)."]}